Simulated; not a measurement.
{"formula": "NbMn4Pt", "space_group": "F-43m", "property": "magnetic moments under pressure", "method": {"name": "r²SCAN, from cells of slightly less and more volume with the shape and atoms relaxed, at 0 K", "program": "dft", "known_error": "In our tests of r²SCAN on three strongly magnetic metals, the net moment's fall with pressure was within 12% of the measured one in two of them, but three times too small in YFe₂, and in 29 crystals whose d ln m/d ln V was 1 or more, another meta-GGA found no magnetic order in half, and typically differed by a factor of two in the rest."}, "notes": ["r²SCAN can give V, Cr or Mn moments that are too large, or that the real metal lacks, and may then make it far too soft. In one test, on ten metals in which a third or more of the atoms were of those elements and had at least 1 μB, three bulk moduli were 24 to 43% below the measured ones, and the rest within 18%.", "The values leave out spin–orbit coupling.", "The remaining notes are on the crystal's structure and ground state.", "r²SCAN can give a metal moments that are too large, or that the real one lacks, and can choose the wrong order."], "caution": "Some of these results are doubtful; see the notes after them.", "structure": {"cell": {"a": 6.938}, "sites": [["Nb", "4a", 0, 0, 0], ["Mn", "16e", 0.6236, 0.6236, 0.6236], ["Pt", "4c", 0.25, 0.25, 0.25]], "relaxed_in": "r²SCAN", "starting_structure": "a calculated one from the Alexandria database"}, "values": {"log_moment_slope_with_log_volume": 1.8, "hydrostatic_bulk_modulus_GPa": 102}, "ground_state": {"method": "r²SCAN", "program": "dft", "energy_above_hull_meV_per_atom": 201, "magnetic_order": "antiferromagnetic"}, "notes_on_the_results": {"notes": ["With 2% less and more volume (steps of 0.02 in ln V), and the shape and atoms relaxed, in the same magnetic order, the pressure changes by +2.22 and −1.88 GPa, which is a bulk modulus of 102 GPa.", "The integral of the spin density's size, which is 2.17 μB per atom, changes by −3.62% when squeezed and by +3.57% when stretched, so d ln m/d ln V is 1.80.", "Its elastic constants didn't settle whether the structure is mechanically stable, and these results are for it with its symmetry kept.", "The remaining notes are on the crystal's structure and ground state.", "In its magnetic order, a distortion strains the crystal by up to 0.9% and shifts atoms by up to 0.04 Å, which is averaged out in the structure that is given."]}, "run_times": {"this_property": ["r²SCAN relaxation in a fixed cell, 5 runs (12 atoms, 490 k-points, spin-polarised): from 33 s (2 steps) to 1.8 min (4 steps) on 16 vCPUs (Intel Xeon), summing to 4.9 min."]}}